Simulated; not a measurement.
{"material": "amorphous Ta₀.₈Al₀.₂O₂.₃ on GaN", "family": "amorphous insulators on GaN and silicon carbide", "design": {"channel": "GaN", "host": "Ta", "guest": "Al", "share": 0.2, "nitrogen": 0}, "what": "one periodic stack of amorphous Ta₀.₈Al₀.₂O₂.₃ and GaN(0001), with two interfaces", "formula": "Al6Ga120Ta24H18N120O78", "method": "Quenched from the melt with the learned potential PET-MAD, and partly relaxed in r²SCAN with the channel's inner planes held. The barriers use this stack's line-up, HSE06 edges for the channel, and dielectric-dependent PBE0 edges for the vibrating glass. The channel is two mirrored halves, whose backs are capped with hydrogen and face each other across a gap.", "check_against_measurements": {"summary": "Barriers for holes were compared with 18 photoemission values from three groups, mostly of simple oxides on GaN. A change of insulator within one group's values was 0.63 eV off, against 1.03 eV for predicting no change, but among the metal oxides alone it was hardly better than predicting no change. Barriers for electrons failed the same check (1.6 eV off, no better than no change), and oxynitrides, the interface's own dipole and the other properties are unchecked.", "properties": {"barrier for holes": {"bar": "missed, with an error in a change of 0.63 eV, where 0.5 was allowed and predicting no change gives 1.03", "least_change_taken_as_resolved": "0.65 eV"}}, "failed": {"barrier for electrons": "an error in a change of 1.63 eV, against a bar of 0.50 and 1.60 for predicting no change"}}, "known_limit": "Against 12 measured cases on GaN and SiC, ten of this method's conduction edges were within about 0.8 eV, as often high as low. MgO's was about 3 eV too low, and that of an oxide of Al and Ti 1.5 eV too high. So a change in the barrier for electrons between insulators was no better than predicting none.", "caveats": ["By our own rule, a cell is partly crystallised if its cations' strongest Bragg peak is over half a perfect crystal's. Glassy ones have 0.15 to 0.4 of it, and some lie between.", "The hybrid's gaps of these glasses can miss those of real films by about 2 eV either way. Silica's is 9.9 eV against a measured 8.9 (Afanas'ev and Stesmans, 2000), and MgO's barriers on GaN are 2.3 eV for holes and 0.1 for electrons, against a measured 1.2 and 2.8 (Supardan and colleagues, 2019)."], "against_photoemission": "This very pair wasn't compared. In the check's Ta₂O₅ on GaN, the insulator's conduction edge over the channel's valence edge is 0.78 eV above one group's measured value, and the barrier for holes is 0.44 eV above one group's measured value. This design may miss by another amount.", "quench_ps": 13.8, "partly_crystallised": false, "strongest_bragg_peak_of_the_cations": 0.27, "barriers_ev": {"electrons": 1.106, "holes": 1.414}, "r2scan_gap_at_one_k_point_ev": 2.426, "largest_force_left_ev_angstrom": 0.066, "structure_from_learned_potential": {"lattice_angstrom": [[9.567, 5.524, 0.0], [-9.567, 5.524, 0.0], [0.0, 0.0, 46.654]], "sites_fractional": [["Ga", 0.9995, 0.5018, 0.6026], ["Ga", 0.1655, 0.8322, 0.6025], ["Ga", 0.001, 0.9993, 0.6001], ["Ga", 0.1659, 0.3329, 0.5998], ["Ga", 0.3334, 0.6648, 0.602], ["Ga", 0.3327, 0.1687, 0.5998], ["Ga", 0.4984, 0.5012, 0.6032], ["Ga", 0.6655, 0.8336, 0.6018], ["Ga", 0.5007, 0.0, 0.6011], ["Ga", 0.6661, 0.3328, 0.6004], ["Ga", 0.8262, 0.6641, 0.6023], ["Ga", 0.8344, 0.1688, 0.6009], ["N", 0.1668, 0.6669, 0.5887], ["N", 0.332, 0.9993, 0.5875], ["N", 0.1656, 0.1659, 0.5868], ["N", 0.3344, 0.4995, 0.5871], ["N", 0.499, 0.8331, 0.5882], ["N", 0.5001, 0.3363, 0.5879], ["N", 0.6614, 0.6666, 0.5877], ["N", 0.833, 0.0005, 0.5872], ["N", 0.6668, 0.1667, 0.5878], ["N", 0.8335, 0.5004, 0.588], ["N", 0.9972, 0.8289, 0.5887], ["N", 0.9996, 0.3365, 0.5879], ["Ga", 0.1669, 0.6667, 0.5464], ["Ga", 0.333, 0.9994, 0.5459], ["Ga", 0.1665, 0.1665, 0.5453], ["Ga", 0.3345, 0.5004, 0.5458], ["Ga", 0.5, 0.833, 0.5462], ["Ga", 0.5001, 0.3346, 0.5459], ["Ga", 0.6655, 0.6665, 0.5461], ["Ga", 0.8329, 0.9998, 0.5457], ["Ga", 0.6667, 0.1665, 0.5457], ["Ga", 0.8339, 0.5004, 0.5461], ["Ga", 0.9996, 0.8322, 0.5463], ["Ga", 0.9999, 0.3341, 0.5459], ["N", 0.0, 0.5, 0.532], ["N", 0.1667, 0.8333, 0.532], ["N", 0.0, 0.0, 0.532], ["N", 0.1667, 0.3333, 0.532], ["N", 0.3333, 0.6667, 0.532], ["N", 0.3333, 0.1667, 0.532], ["N", 0.5, 0.5, 0.532], ["N", 0.6667, 0.8333, 0.532], ["N", 0.5, 0.0, 0.532], ["N", 0.6667, 0.3333, 0.532], ["N", 0.8333, 0.6667, 0.532], ["N", 0.8333, 0.1667, 0.532], ["Ga", 0.0, 0.5, 0.4901], ["Ga", 0.1667, 0.8333, 0.4901], ["Ga", 0.0, 0.0, 0.4901], ["Ga", 0.1667, 0.3333, 0.4901], ["Ga", 0.3333, 0.6667, 0.4901], ["Ga", 0.3333, 0.1667, 0.4901], ["Ga", 0.5, 0.5, 0.4901], ["Ga", 0.6667, 0.8333, 0.4901], ["Ga", 0.5, 0.0, 0.4901], ["Ga", 0.6667, 0.3333, 0.4901], ["Ga", 0.8333, 0.6667, 0.4901], ["Ga", 0.8333, 0.1667, 0.4901], ["N", 0.1667, 0.6667, 0.4763], ["N", 0.3333, 1.0, 0.4763], ["N", 0.1667, 0.1667, 0.4763], ["N", 0.3333, 0.5, 0.4763], ["N", 0.5, 0.8333, 0.4763], ["N", 0.5, 0.3333, 0.4763], ["N", 0.6667, 0.6667, 0.4763], ["N", 0.8333, 1.0, 0.4763], ["N", 0.6667, 0.1667, 0.4763], ["N", 0.8333, 0.5, 0.4763], ["N", 0.0, 0.8333, 0.4763], ["N", 1.0, 0.3333, 0.4763], ["Ga", 0.1667, 0.6667, 0.4344], ["Ga", 0.3333, 1.0, 0.4344], ["Ga", 0.1667, 0.1667, 0.4344], ["Ga", 0.3333, 0.5, 0.4344], ["Ga", 0.5, 0.8333, 0.4344], ["Ga", 0.5, 0.3333, 0.4344], ["Ga", 0.6667, 0.6667, 0.4344], ["Ga", 0.8333, 1.0, 0.4344], ["Ga", 0.6667, 0.1667, 0.4344], ["Ga", 0.8333, 0.5, 0.4344], ["Ga", 0.0, 0.8333, 0.4344], ["Ga", 1.0, 0.3333, 0.4344], ["N", 0.0, 0.5, 0.4207], ["N", 0.1667, 0.8333, 0.4207], ["N", 0.0, 0.0, 0.4207], ["N", 0.1667, 0.3333, 0.4207], ["N", 0.3333, 0.6667, 0.4207], ["N", 0.3333, 0.1667, 0.4207], ["N", 0.5, 0.5, 0.4207], ["N", 0.6667, 0.8333, 0.4207], ["N", 0.5, 0.0, 0.4207], ["N", 0.6667, 0.3333, 0.4207], ["N", 0.8333, 0.6667, 0.4207], ["N", 0.8333, 0.1667, 0.4207], ["Ga", 0.0, 0.5, 0.3787], ["Ga", 0.1667, 0.8333, 0.3787], ["Ga", 0.0, 0.0, 0.3787], ["Ga", 0.1667, 0.3333, 0.3787], ["Ga", 0.3333, 0.6667, 0.3787], ["Ga", 0.3333, 0.1667, 0.3787], ["Ga", 0.5, 0.5, 0.3787], ["Ga", 0.6667, 0.8333, 0.3787], ["Ga", 0.5, 0.0, 0.3787], ["Ga", 0.6667, 0.3333, 0.3787], ["Ga", 0.8333, 0.6667, 0.3787], ["Ga", 0.8333, 0.1667, 0.3787], ["N", 0.1667, 0.6667, 0.365], ["N", 0.3333, 1.0, 0.365], ["N", 0.1667, 0.1667, 0.365], ["N", 0.3333, 0.5, 0.365], ["N", 0.5, 0.8333, 0.365], ["N", 0.5, 0.3333, 0.365], ["N", 0.6667, 0.6667, 0.365], ["N", 0.8333, 1.0, 0.365], ["N", 0.6667, 0.1667, 0.365], ["N", 0.8333, 0.5, 0.365], ["N", 0.0, 0.8333, 0.365], ["N", 1.0, 0.3333, 0.365], ["H", 0.3333, 1.0, 0.3431], ["H", 0.1667, 0.1667, 0.3431], ["H", 0.3333, 0.5, 0.3431], ["H", 0.5, 0.8333, 0.3431], ["H", 0.6667, 0.6667, 0.3431], ["H", 0.6667, 0.1667, 0.3431], ["H", 0.8333, 0.5, 0.3431], ["H", 0.0, 0.8333, 0.3431], ["H", 1.0, 0.3333, 0.3431], ["Ga", 0.0035, 0.5034, 0.9996], ["Ga", 0.165, 0.8334, 0.0022], ["Ga", 0.0001, 0.002, 0.9988], ["Ga", 0.1654, 0.3332, 0.9969], ["Ga", 0.332, 0.6703, 0.0024], ["Ga", 0.3331, 0.1659, 0.9989], ["Ga", 0.5006, 0.5107, 0.9996], ["Ga", 0.6719, 0.8396, 0.0021], ["Ga", 0.5004, 0.0006, 0.0], ["Ga", 0.6665, 0.3339, 0.0028], ["Ga", 0.837, 0.6692, 0.0017], ["Ga", 0.8311, 0.169, 0.9988], ["N", 0.1646, 0.6661, 0.0156], ["N", 0.3338, 0.0008, 0.0139], ["N", 0.1698, 0.1704, 0.0125], ["N", 0.3306, 0.5, 0.0137], ["N", 0.5012, 0.8354, 0.0143], ["N", 0.4991, 0.3398, 0.0124], ["N", 0.6698, 0.6697, 0.0141], ["N", 0.8371, 0.0076, 0.0142], ["N", 0.6655, 0.1666, 0.0149], ["N", 0.835, 0.5007, 0.014], ["N", 0.9998, 0.8361, 0.0146], ["N", 0.0004, 0.3339, 0.0125], ["Ga", 0.1659, 0.666, 0.0565], ["Ga", 0.3339, 0.0004, 0.0556], ["Ga", 0.1672, 0.1677, 0.0546], ["Ga", 0.3322, 0.4988, 0.0553], ["Ga", 0.5001, 0.8339, 0.0559], ["Ga", 0.4991, 0.3342, 0.0551], ["Ga", 0.6668, 0.6666, 0.0558], ["Ga", 0.8349, 0.002, 0.0555], ["Ga", 0.6671, 0.1659, 0.056], ["Ga", 0.8344, 0.5003, 0.0558], ["Ga", 0.0001, 0.8344, 0.0559], ["Ga", 0.0005, 0.3331, 0.0546], ["N", 0.0, 0.5, 0.0694], ["N", 0.1667, 0.8333, 0.0694], ["N", 0.0, 0.0, 0.0694], ["N", 0.1667, 0.3333, 0.0694], ["N", 0.3333, 0.6667, 0.0694], ["N", 0.3333, 0.1667, 0.0694], ["N", 0.5, 0.5, 0.0694], ["N", 0.6667, 0.8333, 0.0694], ["N", 0.5, 0.0, 0.0694], ["N", 0.6667, 0.3333, 0.0694], ["N", 0.8333, 0.6667, 0.0694], ["N", 0.8333, 0.1667, 0.0694], ["Ga", 0.0, 0.5, 0.1113], ["Ga", 0.1667, 0.8333, 0.1113], ["Ga", 0.0, 0.0, 0.1113], ["Ga", 0.1667, 0.3333, 0.1113], ["Ga", 0.3333, 0.6667, 0.1113], ["Ga", 0.3333, 0.1667, 0.1113], ["Ga", 0.5, 0.5, 0.1113], ["Ga", 0.6667, 0.8333, 0.1113], ["Ga", 0.5, 0.0, 0.1113], ["Ga", 0.6667, 0.3333, 0.1113], ["Ga", 0.8333, 0.6667, 0.1113], ["Ga", 0.8333, 0.1667, 0.1113], ["N", 0.1667, 0.6667, 0.1251], ["N", 0.3333, 1.0, 0.1251], ["N", 0.1667, 0.1667, 0.1251], ["N", 0.3333, 0.5, 0.1251], ["N", 0.5, 0.8333, 0.1251], ["N", 0.5, 0.3333, 0.1251], ["N", 0.6667, 0.6667, 0.1251], ["N", 0.8333, 1.0, 0.1251], ["N", 0.6667, 0.1667, 0.1251], ["N", 0.8333, 0.5, 0.1251], ["N", 0.0, 0.8333, 0.1251], ["N", 1.0, 0.3333, 0.1251], ["Ga", 0.1667, 0.6667, 0.167], ["Ga", 0.3333, 1.0, 0.167], ["Ga", 0.1667, 0.1667, 0.167], ["Ga", 0.3333, 0.5, 0.167], ["Ga", 0.5, 0.8333, 0.167], ["Ga", 0.5, 0.3333, 0.167], ["Ga", 0.6667, 0.6667, 0.167], ["Ga", 0.8333, 1.0, 0.167], ["Ga", 0.6667, 0.1667, 0.167], ["Ga", 0.8333, 0.5, 0.167], ["Ga", 0.0, 0.8333, 0.167], ["Ga", 1.0, 0.3333, 0.167], ["N", 0.0, 0.5, 0.1807], ["N", 0.1667, 0.8333, 0.1807], ["N", 0.0, 0.0, 0.1807], ["N", 0.1667, 0.3333, 0.1807], ["N", 0.3333, 0.6667, 0.1807], ["N", 0.3333, 0.1667, 0.1807], ["N", 0.5, 0.5, 0.1807], ["N", 0.6667, 0.8333, 0.1807], ["N", 0.5, 0.0, 0.1807], ["N", 0.6667, 0.3333, 0.1807], ["N", 0.8333, 0.6667, 0.1807], ["N", 0.8333, 0.1667, 0.1807], ["Ga", 0.0, 0.5, 0.2227], ["Ga", 0.1667, 0.8333, 0.2227], ["Ga", 0.0, 0.0, 0.2227], ["Ga", 0.1667, 0.3333, 0.2227], ["Ga", 0.3333, 0.6667, 0.2227], ["Ga", 0.3333, 0.1667, 0.2227], ["Ga", 0.5, 0.5, 0.2227], ["Ga", 0.6667, 0.8333, 0.2227], ["Ga", 0.5, 0.0, 0.2227], ["Ga", 0.6667, 0.3333, 0.2227], ["Ga", 0.8333, 0.6667, 0.2227], ["Ga", 0.8333, 0.1667, 0.2227], ["N", 0.1667, 0.6667, 0.2364], ["N", 0.3333, 1.0, 0.2364], ["N", 0.1667, 0.1667, 0.2364], ["N", 0.3333, 0.5, 0.2364], ["N", 0.5, 0.8333, 0.2364], ["N", 0.5, 0.3333, 0.2364], ["N", 0.6667, 0.6667, 0.2364], ["N", 0.8333, 1.0, 0.2364], ["N", 0.6667, 0.1667, 0.2364], ["N", 0.8333, 0.5, 0.2364], ["N", 0.0, 0.8333, 0.2364], ["N", 1.0, 0.3333, 0.2364], ["H", 0.3333, 1.0, 0.2583], ["H", 0.1667, 0.1667, 0.2583], ["H", 0.3333, 0.5, 0.2583], ["H", 0.5, 0.8333, 0.2583], ["H", 0.6667, 0.6667, 0.2583], ["H", 0.6667, 0.1667, 0.2583], ["H", 0.8333, 0.5, 0.2583], ["H", 0.0, 0.8333, 0.2583], ["H", 1.0, 0.3333, 0.2583], ["O", 0.1469, 0.3611, 0.8679], ["Ta", 0.2492, 0.5966, 0.7195], ["Ta", 0.8416, 0.6269, 0.9241], ["O", 0.8138, 0.1803, 0.9592], ["O", 0.1883, 0.7394, 0.8582], ["O", 0.6876, 0.8579, 0.6413], ["O", 0.2179, 0.547, 0.9181], ["O", 0.8753, 0.1339, 0.7434], ["Ta", 0.906, 0.5639, 0.7881], ["O", 0.8595, 0.2283, 0.8395], ["O", 0.1257, 0.2795, 0.8075], ["O", 0.7927, 0.4429, 0.9212], ["O", 0.3334, 0.1562, 0.6395], ["O", 0.3785, 0.288, 0.8603], ["Ta", 0.5271, 0.1856, 0.9392], ["Ta", 0.4843, 0.4263, 0.8865], ["O", 0.3543, 0.4464, 0.7807], ["Ta", 0.8465, 0.0101, 0.6563], ["O", 0.5453, 0.8098, 0.9202], ["O", 0.3679, 0.0664, 0.6954], ["O", 0.1466, 0.0832, 0.7089], ["Ta", 0.456, 0.6324, 0.7815], ["O", 0.6545, 0.5173, 0.8639], ["O", 0.901, 0.3947, 0.7755], ["Ta", 0.9412, 0.3193, 0.7428], ["O", 0.4865, 0.4841, 0.6453], ["O", 0.4947, 0.5711, 0.9612], ["O", 0.0236, 0.6466, 0.9095], ["O", 0.8277, 0.5361, 0.6853], ["O", 0.4629, 0.5986, 0.8719], ["Al", 0.3277, 0.5225, 0.945], ["O", 0.6233, 0.117, 0.9129], ["Ta", 0.6551, 0.4691, 0.6625], ["O", 0.2635, 0.8474, 0.9116], ["O", 0.5388, 0.3607, 0.6943], ["O", 0.9823, 0.8476, 0.9108], ["O", 0.3018, 0.1772, 0.8058], ["Al", 0.9795, 0.9997, 0.9259], ["O", 0.9969, 0.5149, 0.6426], ["O", 0.2161, 0.0044, 0.8664], ["O", 0.3593, 0.2568, 0.7482], ["O", 0.8385, 0.6592, 0.9619], ["Ta", 0.7866, 0.6605, 0.8393], ["Ta", 0.1318, 0.3327, 0.9088], ["O", 0.3013, 0.353, 0.6932], ["Ta", 0.3082, 0.4791, 0.6627], ["O", 0.615, 0.6902, 0.76], ["Ta", 0.5521, 0.7433, 0.8474], ["Ta", 0.234, 0.7456, 0.8203], ["O", 0.9593, 0.3148, 0.9136], ["O", 0.6471, 0.0466, 0.7995], ["O", 0.8102, 0.5742, 0.7568], ["O", 0.8903, 0.3598, 0.7079], ["Ta", 0.9892, 0.5217, 0.6817], ["O", 0.3389, 0.6347, 0.6403], ["Ta", 0.3513, 0.2305, 0.7097], ["Al", 0.2489, 0.2568, 0.7789], ["O", 0.3128, 0.6634, 0.963], ["Ta", 0.9885, 0.0387, 0.7306], ["O", 0.1866, 0.3612, 0.9575], ["Ta", 0.6698, 0.9945, 0.933], ["Al", 0.7841, 0.7178, 0.7634], ["O", 0.5798, 0.929, 0.8552], ["Ta", 0.1764, 0.683, 0.9368], ["O", 0.1555, 0.7912, 0.9644], ["O", 0.6923, 0.8582, 0.9633], ["O", 0.3722, 0.1526, 0.9606], ["O", 0.5459, 0.1809, 0.84], ["O", 0.8243, 0.0001, 0.9164], ["O", 0.1421, 0.4686, 0.6851], ["O", 0.0939, 0.1359, 0.762], ["O", 0.3204, 0.9415, 0.8204], ["O", 0.6736, 0.631, 0.9153], ["O", 0.9493, 0.7325, 0.8594], ["Ta", 0.6624, 0.1007, 0.8348], ["O", 0.1052, 0.1547, 0.9094], ["O", 0.0948, 0.7127, 0.7917], ["O", 0.8068, 0.5001, 0.8217], ["O", 0.7678, 0.6282, 0.6394], ["O", 0.3429, 0.6754, 0.7558], ["O", 0.9933, 0.0019, 0.6397], ["O", 0.7404, 0.7995, 0.8539], ["O", 0.1344, 0.4191, 0.7407], ["Ta", 0.1211, 0.8306, 0.8858], ["O", 0.8717, 0.019, 0.6957], ["O", 0.3538, 0.4271, 0.914], ["O", 0.1294, 0.6672, 0.707], ["O", 0.8457, 0.1641, 0.6406], ["O", 0.1847, 0.8498, 0.6426], ["O", 0.6669, 0.3123, 0.9631], ["O", 0.573, 0.6441, 0.8158], ["O", 0.1848, 0.3406, 0.6387], ["O", 0.6544, 0.334, 0.6402], ["O", 0.3976, 0.7225, 0.8157], ["Al", 0.8677, 0.3497, 0.9403], ["O", 0.5132, 0.3021, 0.9103], ["O", 0.0123, 0.0021, 0.9613], ["Ta", 0.0562, 0.3474, 0.8334], ["Ta", 0.3404, 0.0112, 0.657], ["O", 0.9007, 0.8576, 0.7431], ["O", 0.0029, 0.5018, 0.9593], ["O", 0.1096, 0.5267, 0.8217], ["O", 0.5246, 0.0155, 0.9606], ["Al", 0.6114, 0.7151, 0.939], ["Ta", 0.352, 0.1228, 0.8377], ["O", 0.4901, 0.0058, 0.6409], ["O", 0.8457, 0.7258, 0.7997], ["O", 0.3971, 0.6312, 0.6978]]}, "structure_after_r2scan": {"lattice_angstrom": [[9.567, 5.524, 0.0], [-9.567, 5.524, 0.0], [0.0, 0.0, 46.654]], "sites_fractional": [["Ga", 0.0006, 0.502, 0.6025], ["Ga", 0.1665, 0.8321, 0.6024], ["Ga", 0.0017, 0.9992, 0.5998], ["Ga", 0.1673, 0.3334, 0.6], ["Ga", 0.3346, 0.6648, 0.6016], ["Ga", 0.3336, 0.1687, 0.5997], ["Ga", 0.4998, 0.5012, 0.603], ["Ga", 0.6659, 0.833, 0.6014], ["Ga", 0.5017, 0.0002, 0.6007], ["Ga", 0.6675, 0.3334, 0.6004], ["Ga", 0.8278, 0.6646, 0.6019], ["Ga", 0.8355, 0.1687, 0.6011], ["N", 0.1679, 0.667, 0.5886], ["N", 0.3329, 0.9994, 0.5873], ["N", 0.1667, 0.1663, 0.5869], ["N", 0.3357, 0.4993, 0.587], ["N", 0.4999, 0.8334, 0.5879], ["N", 0.5012, 0.3362, 0.5878], ["N", 0.6626, 0.6664, 0.5875], ["N", 0.8338, 0.0006, 0.587], ["N", 0.6682, 0.1673, 0.5878], ["N", 0.8348, 0.5007, 0.5878], ["N", 0.9987, 0.8293, 0.5885], ["N", 0.0009, 0.3364, 0.588], ["Ga", 0.1669, 0.6668, 0.5464], ["Ga", 0.333, 0.9994, 0.5457], ["Ga", 0.1667, 0.1668, 0.5453], ["Ga", 0.3346, 0.5003, 0.5457], ["Ga", 0.5001, 0.8331, 0.546], ["Ga", 0.5002, 0.3346, 0.5459], ["Ga", 0.6656, 0.6664, 0.546], ["Ga", 0.833, 0.9999, 0.5456], ["Ga", 0.6669, 0.1667, 0.5457], ["Ga", 0.834, 0.5005, 0.546], ["Ga", 0.9998, 0.8322, 0.5462], ["Ga", 0.0001, 0.3341, 0.546], ["N", 0.0, 0.5, 0.532], ["N", 0.1667, 0.8333, 0.532], ["N", 0.0, 0.0, 0.532], ["N", 0.1667, 0.3333, 0.532], ["N", 0.3333, 0.6667, 0.532], ["N", 0.3333, 0.1667, 0.532], ["N", 0.5, 0.5, 0.532], ["N", 0.6667, 0.8333, 0.532], ["N", 0.5, 0.0, 0.532], ["N", 0.6667, 0.3333, 0.532], ["N", 0.8333, 0.6667, 0.532], ["N", 0.8333, 0.1667, 0.532], ["Ga", 0.0, 0.5, 0.4901], ["Ga", 0.1667, 0.8333, 0.4901], ["Ga", 0.0, 0.0, 0.4901], ["Ga", 0.1667, 0.3333, 0.4901], ["Ga", 0.3333, 0.6667, 0.4901], ["Ga", 0.3333, 0.1667, 0.4901], ["Ga", 0.5, 0.5, 0.4901], ["Ga", 0.6667, 0.8333, 0.4901], ["Ga", 0.5, 0.0, 0.4901], ["Ga", 0.6667, 0.3333, 0.4901], ["Ga", 0.8333, 0.6667, 0.4901], ["Ga", 0.8333, 0.1667, 0.4901], ["N", 0.1667, 0.6667, 0.4763], ["N", 0.3333, 1.0, 0.4763], ["N", 0.1667, 0.1667, 0.4763], ["N", 0.3333, 0.5, 0.4763], ["N", 0.5, 0.8333, 0.4763], ["N", 0.5, 0.3333, 0.4763], ["N", 0.6667, 0.6667, 0.4763], ["N", 0.8333, 1.0, 0.4763], ["N", 0.6667, 0.1667, 0.4763], ["N", 0.8333, 0.5, 0.4763], ["N", 0.0, 0.8333, 0.4763], ["N", 1.0, 0.3333, 0.4763], ["Ga", 0.1667, 0.6667, 0.4344], ["Ga", 0.3333, 1.0, 0.4344], ["Ga", 0.1667, 0.1667, 0.4344], ["Ga", 0.3333, 0.5, 0.4344], ["Ga", 0.5, 0.8333, 0.4344], ["Ga", 0.5, 0.3333, 0.4344], ["Ga", 0.6667, 0.6667, 0.4344], ["Ga", 0.8333, 1.0, 0.4344], ["Ga", 0.6667, 0.1667, 0.4344], ["Ga", 0.8333, 0.5, 0.4344], ["Ga", 0.0, 0.8333, 0.4344], ["Ga", 1.0, 0.3333, 0.4344], ["N", 0.0, 0.5, 0.4207], ["N", 0.1667, 0.8333, 0.4207], ["N", 0.0, 0.0, 0.4207], ["N", 0.1667, 0.3333, 0.4207], ["N", 0.3333, 0.6667, 0.4207], ["N", 0.3333, 0.1667, 0.4207], ["N", 0.5, 0.5, 0.4207], ["N", 0.6667, 0.8333, 0.4207], ["N", 0.5, 0.0, 0.4207], ["N", 0.6667, 0.3333, 0.4207], ["N", 0.8333, 0.6667, 0.4207], ["N", 0.8333, 0.1667, 0.4207], ["Ga", 0.0, 0.5, 0.3787], ["Ga", 0.1667, 0.8333, 0.3787], ["Ga", 0.0, 0.0, 0.3787], ["Ga", 0.1667, 0.3333, 0.3787], ["Ga", 0.3333, 0.6667, 0.3787], ["Ga", 0.3333, 0.1667, 0.3787], ["Ga", 0.5, 0.5, 0.3787], ["Ga", 0.6667, 0.8333, 0.3787], ["Ga", 0.5, 0.0, 0.3787], ["Ga", 0.6667, 0.3333, 0.3787], ["Ga", 0.8333, 0.6667, 0.3787], ["Ga", 0.8333, 0.1667, 0.3787], ["N", 0.1667, 0.6667, 0.365], ["N", 0.3333, 1.0, 0.365], ["N", 0.1667, 0.1667, 0.365], ["N", 0.3333, 0.5, 0.365], ["N", 0.5, 0.8333, 0.365], ["N", 0.5, 0.3333, 0.365], ["N", 0.6667, 0.6667, 0.365], ["N", 0.8333, 1.0, 0.365], ["N", 0.6667, 0.1667, 0.365], ["N", 0.8333, 0.5, 0.365], ["N", 0.0, 0.8333, 0.365], ["N", 1.0, 0.3333, 0.365], ["H", 0.3333, 1.0, 0.3431], ["H", 0.1667, 0.1667, 0.3431], ["H", 0.3333, 0.5, 0.3431], ["H", 0.5, 0.8333, 0.3431], ["H", 0.6667, 0.6667, 0.3431], ["H", 0.6667, 0.1667, 0.3431], ["H", 0.8333, 0.5, 0.3431], ["H", 0.0, 0.8333, 0.3431], ["H", 1.0, 0.3333, 0.3431], ["Ga", 0.0027, 0.5013, 0.9995], ["Ga", 0.1648, 0.8315, 0.0016], ["Ga", 0.9993, 0.9996, 0.9985], ["Ga", 0.1648, 0.3312, 0.9971], ["Ga", 0.3314, 0.6683, 0.0022], ["Ga", 0.3327, 0.1637, 0.9986], ["Ga", 0.4994, 0.5083, 0.9996], ["Ga", 0.6712, 0.8378, 0.002], ["Ga", 0.5004, 0.9991, 0.0002], ["Ga", 0.6652, 0.3322, 0.0028], ["Ga", 0.8364, 0.6675, 0.0013], ["Ga", 0.8304, 0.1676, 0.9987], ["N", 0.1642, 0.6645, 0.0153], ["N", 0.3334, 0.9988, 0.0137], ["N", 0.1687, 0.1677, 0.0122], ["N", 0.3301, 0.4985, 0.0136], ["N", 0.5007, 0.8335, 0.0142], ["N", 0.4978, 0.3378, 0.0124], ["N", 0.6691, 0.668, 0.0138], ["N", 0.8365, 0.0059, 0.0139], ["N", 0.6652, 0.1654, 0.0149], ["N", 0.8346, 0.4993, 0.0138], ["N", 0.9998, 0.8341, 0.0142], ["N", 0.9999, 0.3324, 0.0124], ["Ga", 0.1659, 0.666, 0.0563], ["Ga", 0.3336, 0.0001, 0.0555], ["Ga", 0.167, 0.1672, 0.0545], ["Ga", 0.3321, 0.4988, 0.0553], ["Ga", 0.5, 0.8337, 0.0559], ["Ga", 0.4988, 0.3339, 0.0551], ["Ga", 0.6668, 0.6665, 0.0558], ["Ga", 0.8348, 0.0019, 0.0554], ["Ga", 0.667, 0.1658, 0.056], ["Ga", 0.8344, 0.5002, 0.0558], ["Ga", 0.0001, 0.8341, 0.0557], ["Ga", 0.0003, 0.3329, 0.0547], ["N", 0.0, 0.5, 0.0694], ["N", 0.1667, 0.8333, 0.0694], ["N", 0.0, 0.0, 0.0694], ["N", 0.1667, 0.3333, 0.0694], ["N", 0.3333, 0.6667, 0.0694], ["N", 0.3333, 0.1667, 0.0694], ["N", 0.5, 0.5, 0.0694], ["N", 0.6667, 0.8333, 0.0694], ["N", 0.5, 0.0, 0.0694], ["N", 0.6667, 0.3333, 0.0694], ["N", 0.8333, 0.6667, 0.0694], ["N", 0.8333, 0.1667, 0.0694], ["Ga", 0.0, 0.5, 0.1113], ["Ga", 0.1667, 0.8333, 0.1113], ["Ga", 0.0, 0.0, 0.1113], ["Ga", 0.1667, 0.3333, 0.1113], ["Ga", 0.3333, 0.6667, 0.1113], ["Ga", 0.3333, 0.1667, 0.1113], ["Ga", 0.5, 0.5, 0.1113], ["Ga", 0.6667, 0.8333, 0.1113], ["Ga", 0.5, 0.0, 0.1113], ["Ga", 0.6667, 0.3333, 0.1113], ["Ga", 0.8333, 0.6667, 0.1113], ["Ga", 0.8333, 0.1667, 0.1113], ["N", 0.1667, 0.6667, 0.1251], ["N", 0.3333, 1.0, 0.1251], ["N", 0.1667, 0.1667, 0.1251], ["N", 0.3333, 0.5, 0.1251], ["N", 0.5, 0.8333, 0.1251], ["N", 0.5, 0.3333, 0.1251], ["N", 0.6667, 0.6667, 0.1251], ["N", 0.8333, 1.0, 0.1251], ["N", 0.6667, 0.1667, 0.1251], ["N", 0.8333, 0.5, 0.1251], ["N", 0.0, 0.8333, 0.1251], ["N", 1.0, 0.3333, 0.1251], ["Ga", 0.1667, 0.6667, 0.167], ["Ga", 0.3333, 1.0, 0.167], ["Ga", 0.1667, 0.1667, 0.167], ["Ga", 0.3333, 0.5, 0.167], ["Ga", 0.5, 0.8333, 0.167], ["Ga", 0.5, 0.3333, 0.167], ["Ga", 0.6667, 0.6667, 0.167], ["Ga", 0.8333, 1.0, 0.167], ["Ga", 0.6667, 0.1667, 0.167], ["Ga", 0.8333, 0.5, 0.167], ["Ga", 0.0, 0.8333, 0.167], ["Ga", 1.0, 0.3333, 0.167], ["N", 0.0, 0.5, 0.1807], ["N", 0.1667, 0.8333, 0.1807], ["N", 0.0, 0.0, 0.1807], ["N", 0.1667, 0.3333, 0.1807], ["N", 0.3333, 0.6667, 0.1807], ["N", 0.3333, 0.1667, 0.1807], ["N", 0.5, 0.5, 0.1807], ["N", 0.6667, 0.8333, 0.1807], ["N", 0.5, 0.0, 0.1807], ["N", 0.6667, 0.3333, 0.1807], ["N", 0.8333, 0.6667, 0.1807], ["N", 0.8333, 0.1667, 0.1807], ["Ga", 0.0, 0.5, 0.2227], ["Ga", 0.1667, 0.8333, 0.2227], ["Ga", 0.0, 0.0, 0.2227], ["Ga", 0.1667, 0.3333, 0.2227], ["Ga", 0.3333, 0.6667, 0.2227], ["Ga", 0.3333, 0.1667, 0.2227], ["Ga", 0.5, 0.5, 0.2227], ["Ga", 0.6667, 0.8333, 0.2227], ["Ga", 0.5, 0.0, 0.2227], ["Ga", 0.6667, 0.3333, 0.2227], ["Ga", 0.8333, 0.6667, 0.2227], ["Ga", 0.8333, 0.1667, 0.2227], ["N", 0.1667, 0.6667, 0.2364], ["N", 0.3333, 1.0, 0.2364], ["N", 0.1667, 0.1667, 0.2364], ["N", 0.3333, 0.5, 0.2364], ["N", 0.5, 0.8333, 0.2364], ["N", 0.5, 0.3333, 0.2364], ["N", 0.6667, 0.6667, 0.2364], ["N", 0.8333, 1.0, 0.2364], ["N", 0.6667, 0.1667, 0.2364], ["N", 0.8333, 0.5, 0.2364], ["N", 0.0, 0.8333, 0.2364], ["N", 1.0, 0.3333, 0.2364], ["H", 0.3333, 1.0, 0.2583], ["H", 0.1667, 0.1667, 0.2583], ["H", 0.3333, 0.5, 0.2583], ["H", 0.5, 0.8333, 0.2583], ["H", 0.6667, 0.6667, 0.2583], ["H", 0.6667, 0.1667, 0.2583], ["H", 0.8333, 0.5, 0.2583], ["H", 0.0, 0.8333, 0.2583], ["H", 1.0, 0.3333, 0.2583], ["O", 0.1441, 0.348, 0.8672], ["Ta", 0.2576, 0.6006, 0.7192], ["Ta", 0.839, 0.6204, 0.9237], ["O", 0.812, 0.1782, 0.959], ["O", 0.1856, 0.7296, 0.8571], ["O", 0.6863, 0.8542, 0.6408], ["O", 0.2149, 0.5392, 0.9178], ["O", 0.8864, 0.1334, 0.7418], ["Ta", 0.9071, 0.5554, 0.7874], ["O", 0.8614, 0.2186, 0.837], ["O", 0.1295, 0.2693, 0.8064], ["O", 0.7928, 0.4363, 0.9214], ["O", 0.3352, 0.1552, 0.6393], ["O", 0.3794, 0.2788, 0.8598], ["Ta", 0.5235, 0.1785, 0.9396], ["Ta", 0.4831, 0.4172, 0.8862], ["O", 0.3574, 0.4393, 0.7803], ["Ta", 0.8453, 0.005, 0.6561], ["O", 0.5442, 0.8025, 0.9191], ["O", 0.3732, 0.0684, 0.6951], ["O", 0.1497, 0.0869, 0.707], ["Ta", 0.4609, 0.625, 0.7812], ["O", 0.653, 0.5078, 0.8634], ["O", 0.9039, 0.3879, 0.7743], ["Ta", 0.9478, 0.3182, 0.7413], ["O", 0.4915, 0.4869, 0.6449], ["O", 0.4917, 0.5637, 0.9607], ["O", 0.0212, 0.639, 0.909], ["O", 0.836, 0.5431, 0.6851], ["O", 0.4626, 0.5893, 0.8712], ["Al", 0.3241, 0.5151, 0.9448], ["O", 0.6187, 0.1087, 0.9126], ["Ta", 0.6617, 0.4734, 0.6626], ["O", 0.2607, 0.8389, 0.9104], ["O", 0.544, 0.3627, 0.6938], ["O", 0.978, 0.8393, 0.9097], ["O", 0.3074, 0.1699, 0.8048], ["Al", 0.9764, 0.9907, 0.9253], ["O", 0.0002, 0.5147, 0.6423], ["O", 0.2131, 0.9931, 0.8651], ["O", 0.3615, 0.2524, 0.7474], ["O", 0.8359, 0.6546, 0.9614], ["Ta", 0.7834, 0.6491, 0.8381], ["Ta", 0.1317, 0.3241, 0.9082], ["O", 0.3087, 0.3587, 0.6933], ["Ta", 0.3143, 0.4829, 0.6625], ["O", 0.6181, 0.6783, 0.7592], ["Ta", 0.5544, 0.7365, 0.8474], ["Ta", 0.2358, 0.7361, 0.8195], ["O", 0.9598, 0.3075, 0.9132], ["O", 0.6423, 0.0334, 0.7984], ["O", 0.8174, 0.5689, 0.7553], ["O", 0.8973, 0.3619, 0.7066], ["Ta", 0.996, 0.5264, 0.6816], ["O", 0.3437, 0.6369, 0.6398], ["Ta", 0.3551, 0.2311, 0.709], ["Al", 0.2507, 0.249, 0.7787], ["O", 0.3112, 0.6576, 0.9627], ["Ta", 0.9915, 0.0322, 0.7297], ["O", 0.1849, 0.3545, 0.9576], ["Ta", 0.6667, 0.9871, 0.9325], ["Al", 0.7892, 0.7107, 0.7622], ["O", 0.5849, 0.9236, 0.8547], ["Ta", 0.1754, 0.6772, 0.9365], ["O", 0.1574, 0.7892, 0.9636], ["O", 0.6856, 0.8516, 0.9629], ["O", 0.3668, 0.1467, 0.9601], ["O", 0.5458, 0.1714, 0.8391], ["O", 0.8222, 0.9941, 0.916], ["O", 0.1502, 0.474, 0.6847], ["O", 0.0984, 0.1239, 0.7613], ["O", 0.3214, 0.9314, 0.8198], ["O", 0.669, 0.6211, 0.915], ["O", 0.9468, 0.7208, 0.8582], ["Ta", 0.6634, 0.0923, 0.8334], ["O", 0.104, 0.1459, 0.9093], ["O", 0.0965, 0.7032, 0.791], ["O", 0.8025, 0.4898, 0.8204], ["O", 0.7731, 0.6315, 0.6391], ["O", 0.3508, 0.6735, 0.7557], ["O", 0.9929, 0.9996, 0.6392], ["O", 0.7414, 0.7892, 0.8541], ["O", 0.1404, 0.4197, 0.7395], ["Ta", 0.1175, 0.8199, 0.8846], ["O", 0.87, 0.008, 0.6953], ["O", 0.3509, 0.4193, 0.9135], ["O", 0.1378, 0.6718, 0.7068], ["O", 0.8466, 0.1608, 0.6406], ["O", 0.1862, 0.8494, 0.6424], ["O", 0.6598, 0.3074, 0.9632], ["O", 0.5788, 0.6386, 0.8155], ["O", 0.1901, 0.3427, 0.6387], ["O", 0.659, 0.3379, 0.6401], ["O", 0.4014, 0.7141, 0.8155], ["Al", 0.8714, 0.3459, 0.9399], ["O", 0.5133, 0.2961, 0.91], ["O", 0.0022, 0.9891, 0.9609], ["Ta", 0.0583, 0.3366, 0.8321], ["Ta", 0.3425, 0.0106, 0.6568], ["O", 0.9041, 0.849, 0.7414], ["O", 0.0036, 0.4986, 0.9591], ["O", 0.1137, 0.5167, 0.8207], ["O", 0.5226, 0.0101, 0.9606], ["Al", 0.6086, 0.7077, 0.9387], ["Ta", 0.3527, 0.1133, 0.837], ["O", 0.4923, 0.0072, 0.6404], ["O", 0.8473, 0.7183, 0.7987], ["O", 0.4052, 0.6376, 0.697]]}, "definitions": "The barrier for holes is the channel's valence edge less the insulator's, and that for electrons is the insulator's conduction edge less the channel's. By our own rule, the glass's valence edge passes over one filled level for every 20 anions, which in oxides usually puts it 0.2 to 0.7 eV under the highest, and with nitrogen can put it further. Its conduction edge passes over up to as many empty levels that are spread over fewer than ten atoms.", "run_times": ["r²SCAN and HSE06 on the channel's crystal (4 atoms): 11 s on 16 vCPUs (Intel Xeon).", "melt, quench and vibrations of the glass with PET-MAD, 6 runs (99 atoms): 953 to 1,958 s each on 4 vCPUs (AMD EPYC, Intel Xeon).", "r²SCAN relaxation of the glass in the DFT code, 6 runs (99 atoms): 158 to 726 s each on 16 vCPUs (AMD EPYC, Intel Xeon).", "levels of the glass in the DFT code, once with HSE06 and twice with dielectric-dependent PBE0, 6 runs (99 atoms): 234 to 569 s each on 16 vCPUs (AMD EPYC, Intel Xeon).", "melt and quench of the insulator on the channel with PET-MAD, 10 runs (276 atoms): 786 to 1,483 s each on 16 vCPUs (AMD EPYC, Intel Xeon).", "r²SCAN relaxation of the stack in the DFT code, 10 runs (366 atoms): 371 to 963 s each on 16 vCPUs (AMD EPYC, Intel Xeon)."]}